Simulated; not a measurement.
{"formula": "Sr2AlGe2", "space_group": "C2/m", "property": "Bader charges", "method": {"name": "r²SCAN, with Bader's analysis of the density", "program": "our DFT code", "known_error": "In our tests on over 100 crystals, our DFT code's and VASP's mean charges of an element differed by 0.01 e in the median, and by about 0.3 e at most, in perchlorates, where our DFT code's match a calculation with all the electrons."}, "notes": ["Sites are numbered by element in the order of the structure's list, and are given only where an element's atoms differ by 0.05 e or more.", "A Bader charge is not an oxidation state: in a salt it's usually smaller, and in an alloy it also counts how the atoms share the space.", "Our own script averages the atoms' charges, and gives any maximum of the density on a bond between two like atoms of a non-metal or metalloid to those atoms.", "Electrons between the atoms, as in an electride, count as an atom's unless the density has a maximum there."], "structure": {"cell": {"a": 11.881, "b": 4.522, "c": 11.072, "beta": 114.08}, "sites": [["Sr", "4i", 0.1053, 0, 0.4112], ["Sr", "4i", 0.2853, 0, 0.8472], ["Al", "4i", 0.4427, 0, 0.1874], ["Ge", "4i", 0.0423, 0, 0.915], ["Ge", "4i", 0.3895, 0, 0.3835]], "relaxed_in": "r²SCAN", "starting_structure": "a calculated one from the Alexandria database"}, "values": {"mean_charges_e": {"Sr": 1.33, "Al": 0.75, "Ge": -1.71}, "charges_of_unlike_sites_e": {"Ge1": -1.61, "Ge2": -1.8}, "mean_basin_volumes_Å3": {"Sr": 21.1, "Al": 19.5, "Ge": 37.0}}, "ground_state": {"method": "r²SCAN", "program": "our DFT code", "energy_above_hull_meV_per_atom": 72, "magnetic_order": "none"}, "run_times": {"this_property": ["Our DFT code, r²SCAN single point with Bader charges (10 atoms, 384 k-points): 15 s on 16 vCPUs (AMD EPYC)."]}}